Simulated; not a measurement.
{"formula": "ScAl", "space_group": "Pm-3m", "property": "pair of antisites", "of": {"defect": "Al and Sc on each other's sites", "charge": 0}, "method": {"name": "r²SCAN supercell, relaxed in a fixed cell", "program": "dft", "known_error": "It wasn't checked against measurement; in our tests larger cells changed it by up to 0.52 eV, and may change it by more where the two atoms aren't neighbours or leave their sites."}, "notes": ["Two nearby atoms of unlike elements, from among Al and Sc, were exchanged in a supercell of 54 atoms that repeats every 10.1 Å, and all atoms were relaxed in the fixed cell.", "The remaining notes are on the crystal's structure and ground state.", "A real form can lie above another if it is made at high pressure or temperature. DFT can also misrank two forms, as r²SCAN puts rutile above anatase, and hcp Co above bcc."], "caution": "Some of these results are doubtful; see the notes after them.", "structure": {"cell": {"a": 3.37}, "sites": [["Sc", "1a", 0, 0, 0], ["Al", "1b", 0.5, 0.5, 0.5]], "relaxed_in": "r²SCAN", "starting_structure": "a calculated one from the Materials Project"}, "values": {"energy_to_exchange_two_nearby_atoms_eV": 1.53}, "ground_state": {"method": "r²SCAN", "program": "dft", "energy_above_hull_meV_per_atom": 6, "magnetic_order": "none"}, "notes_on_the_results": {"notes": ["The pair is Al–Sc (2.92 Å), whose exchange takes 1.53 eV.", "The mean distance to the atoms that were nearest to each site goes from 2.92 to 2.97 Å with Sc on Al's site (1 Al and 7 Sc, which end at 2.85 to 3.03 Å) and from 2.92 to 2.80 Å with Al on Sc's site (1 Sc and 7 Al).", "The exchanged atoms' moments: Sc +0.4 μB, against +0.0 on its own site. Each is counted in a sphere whose size follows the atom's shortest bond, so part of a change can come from that. It has a moment of 1.52 μB.", "One Al lies 5.8 Å away, about as far as the supercell reaches, yet its bond to one Al, which is 4.8 Å from the defect, goes from 3.37 to 3.47 Å. So the distortion may be that of the defect and its copies together, and a lone one's may differ. A learned potential (PET-OMat) gave DFT its first guess, and found no other low minimum by pushing the atoms around this pair, leaving aside any in which it goes back.", "The remaining notes are on the crystal's structure and ground state.", "The crystal lies 6 meV per atom above another structure of this formula, one from OQMD in space group Pbam."]}, "run_times": {"this_property": ["The learned potential PET-OMat, relaxations of a supercell with an antisite pair (54 atoms, 1 defect position): 24 s on 16 vCPUs (Intel Xeon).", "r²SCAN relaxation in a fixed cell, 3 runs (54 atoms, 3×3×3 k-mesh): from 26 s (4 steps) to 77 s (spin-polarised, 3 steps) on 16 vCPUs (AMD EPYC), summing to 2.2 min.", "r²SCAN single point, 2 runs (54 atoms, spin-polarised): 48 s (3×3×3 k-mesh) and 2.9 min (128 k-points) on 16 vCPUs (AMD EPYC).", "r²SCAN single point, 2 runs (2 atoms): 3 s (9×9×9 k-mesh) and 5 s (3,456 k-points) on 4 vCPUs (AMD EPYC).", "Together these used 1.7 vCPU-hours.", "Its runs, timed or not, include those on the perfect crystal."]}}